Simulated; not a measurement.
{"formula": "Na4Al3Si3O12(BH4)", "space_group": "P-43n", "property": "relaxed structure and formation energy", "method": {"name": "r²SCAN", "program": "dft", "known_error": "On oxides and halides in our tests, it missed measured formation enthalpies by 0.07 eV per atom and volumes by 1% on average. Its competing phases and elements may have used any of our builds. Put on one zero, their energies agreed within 0.13 meV per atom in nine of ten, but about one magnetic run in fifty ended in another state."}, "notes": ["A learned potential took the relaxation's first steps, and DFT finished it. No distortion of lower symmetry was looked for, except any that an order of spins or orbitals brings, so the crystal may be unstable against one.", "The hull is built from a list of measured and predicted phases of these elements, in the same method. Most of those were relaxed by a learned potential and then loosely by DFT, which in a few left the potential's cell as it was.", "Our list of phases has no other structure of this formula, so none was compared.", "The relaxed crystal is itself among the listed phases, one from the Materials Project.", "The gap in r²SCAN is typically 20 to 30% too narrow, by our tests."], "values": {"formation_energy_eV_per_atom": -2.425, "energy_above_hull_meV_per_atom": 0, "cohesive_energy_eV_per_atom": 5.34, "band_gap_eV": 5.67, "gap_is_direct": true, "least_direct_gap_eV": 5.67, "density_g_per_cm3": 2.22, "volume_Å3_per_atom": 12.84, "magnetic_order": "none", "dimensions_of_bonding": 3, "is_polar": false, "nearest_neighbours_Å": {"H–B": 1.22, "Si–O": 1.62, "Al–O": 1.74, "Na–O": 2.33}, "neighbours": {"Na": "3 O at 2.33 Å and 3 H at 2.55 Å [3 more O at 3.11 Å]", "Al": "4 O at 1.74 Å [AlO₄ tetrahedron]", "H": "1 B at 1.22 Å and 3 Na at 2.55 Å", "Si": "4 O at 1.62 Å [SiO₄ tetrahedron]", "B": "4 H at 1.22 Å", "O": "1 Si at 1.62 Å, 1 Al at 1.74 Å (Si–O–Al 136°) and 1 Na at 2.33 Å"}, "shortest_distances_of_other_pairs_Å": {"Na–B": 2.69, "Al–Si": 3.13, "Na–Al": 3.33, "Na–Si": 3.33}, "lowest_mixture_of_other_formulas": [{"formula": "NaAlSiO4", "space_group": "Pca2_1", "share_of_atoms": 0.778, "formation_energy_eV_per_atom": -2.976, "structure_is_from": "the Materials Project"}, {"formula": "NaBH4", "space_group": "P4_2/nmc", "share_of_atoms": 0.222, "formation_energy_eV_per_atom": -0.383, "structure_is_from": "the Materials Project"}], "energy_above_that_mixture_meV_per_atom": -25}, "structure": {"cell": {"a": 8.85}, "sites": [["Na", "8e", 0.1753, 0.1753, 0.1753], ["Al", "6c", 0.25, 0.5, 0], ["H", "8e", 0.4201, 0.4201, 0.4201], ["Si", "6d", 0.25, 0, 0.5], ["B", "2a", 0, 0, 0], ["O", "24i", 0.0656, 0.3618, 0.6486]], "relaxed_in": "r²SCAN", "before_relaxation": {"source": "a calculated one from the Materials Project", "space_group": "P-43n", "cell": {"a": 8.834}, "sites": [["Na", "8e", 0.1744, 0.1744, 0.1744], ["Al", "6c", 0.25, 0.5, 0], ["H", "8e", 0.42, 0.42, 0.42], ["Si", "6d", 0.25, 0, 0.5], ["B", "2a", 0, 0, 0], ["O", "24i", 0.0665, 0.3618, 0.6484]]}}, "notes_on_the_results": {"notes": ["Through its 3 H and 3 O, Na shares a face with 1 B, edges with 3 Na, and corners with 3 Al and 3 Si. Through its 4 O, Al shares corners with 4 Na and 4 Si. Through its 4 O, Si shares corners with 4 Na and 4 Al. Through its 4 H, B shares faces with 4 Na.", "The formation energy is relative to bcc Na, fcc Al, H₂ molecules, diamond Si, α-rhombohedral B and O₂ molecules.", "No moments survive from a start with parallel spins.", "The band gap is direct, at Γ."]}, "run_times": {"relaxation_and_ground_state": ["The learned potential PET-MAD, first guess at the structure, which DFT may not use (54 atoms): 13 s on 4 vCPUs (AMD EPYC).", "r²SCAN single point, 2 runs (54 atoms): 9 s (3×3×3 k-mesh, spin-polarised) and 9 s (54 k-points) on 16 vCPUs (AMD EPYC).", "r²SCAN relaxation (54 atoms, 3×3×3 k-mesh, 5 steps): 8 s on 16 vCPUs (AMD EPYC).", "r²SCAN single point with band energies, 2 runs (54 atoms, 3×3×3 k-mesh): 6 s (bands at 3 k-points) and 14 s (bands at 26 k-points) on 16 vCPUs (AMD EPYC).", "Together these used 13 vCPU-minutes."]}}